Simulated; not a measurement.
{"formula": "CrTiIrO6", "space_group": "P4_2nm", "property": "effective masses", "method": {"name": "r²SCAN+U without spin–orbit coupling or phonons, as the bare bands' conductivity masses, averaged over each edge's carriers at 300 K", "program": "The DFT code and BoltzTraP2 26.3.1", "known_error": "Our tests don't cover masses that fail their checks, or that are from a gap under 0.1 eV."}, "notes": ["Carrier masses, by BoltzTraP2 on the DFT code's bands in r²SCAN+U without spin–orbit coupling, whose gap is 0.10 eV. They are averaged over the carriers in all of a band edge's valleys at 300 K, with one relaxation time. Below, k is in the reciprocal axes of the conventional cell. The figures in these notes are only a guide, and aren't given as values.", "These masses can depend strongly on the U, and with the same U two codes differed by a quarter in one of our tests. Real carriers in such a crystal may hop as small polarons, which are left out.", "The remaining notes are on the crystal's structure and ground state.", "The ground state's two gaps alone don't show whether spin–orbit coupling has inverted the bands.", "The magnetic orders were compared without spin–orbit coupling, which is strong on Ir, and can change which is lowest.", "r²SCAN+U can choose the wrong magnetic order, or give one to a crystal that really has none."], "caution": "Some of these results are doubtful; see the notes after them.", "values": {"electron_mass_mₑ": null, "hole_mass_mₑ": null}, "structure": {"cell": {"a": 4.54, "c": 9.039}, "sites": [["Cr", "2a", 0, 0, 0], ["Ti", "2a", 0, 0, 0.3332], ["Ir", "2a", 0, 0, 0.6645], ["O", "4c", 0.1975, 0.1975, 0.4954], ["O", "4c", 0.1937, 0.1937, 0.8331], ["O", "4c", 0.1981, 0.1981, 0.1653]], "relaxed_in": "r²SCAN+U (U = 1 eV on Cr and 1.4 eV on Ti)", "starting_structure": "a calculated one from the Alexandria database"}, "ground_state": {"method": "r²SCAN+U", "program": "dft", "energy_above_hull_meV_per_atom": 40, "magnetic_order": "ferrimagnetic"}, "notes_on_the_results": {"notes": ["Electrons, whose edge lies at a point near k = (0.24, 0.24, 0): 1.58 mₑ in the ab plane and 0.60 along c, with a harmonic mean of 1.03. Their density-of-states mass, that of one band with both spins which would hold as many carriers as all their valleys do, is 1.70 mₑ. At the edge's own wavevector, the next band of its spin lies 0.55 eV higher. Among the states within 0.1 eV of the edge, that vertical distance falls to zero. The other spin's edge lies about 1.55 eV higher.", "Holes, whose edge lies at a point near k = (0.5, 0.5, 0.08): 1.35 mₑ in the ab plane and 2.07 along c, with a harmonic mean of 1.53. Their density-of-states mass, that of one band with both spins which would hold as many carriers as all their valleys do, is 4.29 mₑ. At the edge's own wavevector, the next band of its spin lies 0.03 eV lower. Among the states within 0.1 eV of the edge, that vertical distance falls to zero. The other spin's edge lies about 0.08 eV lower.", "With a gap under 0.1 eV the masses are unsure, since a slight error in the levels could close it, or change a light mass greatly.", "The remaining notes are on the crystal's structure and ground state.", "The crystal has moments on Ir, which has no U, and in our tests on such compounds so narrow a gap in r²SCAN+U was typically a seventh of HSE06's."]}, "run_times": {"this_property": ["r²SCAN+U single point with band energies, 7 runs (18 atoms, 512 k-points, spin-polarised): from 17 s (bands at 2 k-points) to 1.7 min (bands at 320 k-points) on 16 vCPUs, summing to 7.0 min.", "BoltzTraP2, band interpolation and Boltzmann transport (18 atoms, 9 bands, 588 irreducible k-points): 17 s on 4 vCPUs (Intel Xeon).", "Together these used 1.9 vCPU-hours."]}}